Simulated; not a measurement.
{"formula": "W8Ru", "space_group": "I4/mmm", "property": "Mössbauer parameters", "of": {"nucleus": "99Ru"}, "method": {"name": "r²SCAN", "program": "dft", "known_error": "In our tests its isomer shifts missed 11 measured ones by 0.06 mm/s on average, of a range of 1.9."}, "notes": ["The parameters are for atoms at rest. Velocities are for the γ ray of 89.4 keV. The coupling is eQVzz, for the excited level's tabulated quadrupole moment Q of +231 mb (Stone, IAEA, INDC(NDS)-0833, 2021).", "The isomer shift is against Ru metal, from the density at the nucleus by a straight line that is fitted to the measured shifts of 11 sites. Four of those are complex ions, which we calculated in salts of our own choice. We haven't compared this nucleus's calculated couplings with measured ones.", "Spin–orbit coupling is left out, which can move the gradients at and beside W. In our tests it moved some heavy elements' by next to nothing, and Bi's in Bi₂Se₃ by over half."], "structure": {"cell": {"a": 9.463, "c": 3.157}, "sites": [["W", "8h", 0.3319, 0.3319, 0], ["W", "8i", 0.3315, 0, 0], ["Ru", "2a", 0, 0, 0]], "relaxed_in": "r²SCAN", "starting_structure": "a calculated one from the Alexandria database"}, "values": {"sites": {"Ru": {"isomer_shift_mm_per_s": -0.07, "quadrupole_coupling_mm_per_s": 0.52, "Vzz_1e21_V_per_m2": 6.69, "asymmetry": 0, "Vzz_axis": "along c"}}}, "ground_state": {"method": "r²SCAN", "program": "dft", "energy_above_hull_meV_per_atom": 102, "magnetic_order": "none"}, "notes_on_the_results": {"notes": ["By Löwdin's projections, Ru's d orbitals hold 7.24 electrons, and dxy + dx²−y² − (dxz + dyz)/2 − dz² is +0.04, with z along the axis of Vzz. These counts move charge from anions to cations, so they compare only between sites with like neighbours, and to about 0.03 electron. A positive imbalance makes Vzz more positive, but uneven p orbitals, which aren't counted, often outweigh it."]}, "run_times": {"this_property": ["r²SCAN single point with electric field gradients (9 atoms, 2,592 k-points): 14 s on 16 vCPUs (Intel Xeon).", "r²SCAN single point with electric field gradients (9 atoms, 1,280 k-points): 22 s on 4 vCPUs (Intel Xeon).", "r²SCAN single point (9 atoms, 648 k-points): 19 s on 4 vCPUs (Intel Xeon).", "Together these used 6.5 vCPU-minutes."]}}